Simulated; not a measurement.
{"material": "amorphous Si₀.₈Be₀.₂O₁.₈ on GaAs", "family": "amorphous insulators on silicon, germanium and other cubic channels", "design": {"channel": "GaAs", "host": "Si", "guest": "Be", "share": 0.2, "nitrogen": 0}, "what": "one cell of amorphous Si₀.₈Be₀.₂O₁.₈", "formula": "Be9O81Si36", "method": "Quenched from the melt with the learned potential PET-MAD, which also gave the vibrations, and relaxed with its cell in r²SCAN (our DFT code). The gap with vibrations is from one snapshot, so its difference from the gap at rest is noisy. A gap is at Γ. It passes over one filled level for every 20 anions, and up to as many empty ones that are spread over fewer than ten atoms. The optical permittivity is from r²SCAN in VASP.", "check_against_measurements": {"summary": "This method failed its check, against internal photoemission from one group on 12 channels and photoemission from seven groups on silicon. Between channels, a change in the insulator's conduction edge over the channel's valence edge was 0.68 eV off (root mean square), where 0.5 was allowed and predicting no change gives 0.70. A change of insulator was 0.69 eV off for electrons, against 0.64, and 0.87 for holes, against 0.92. Without silica, both were about twice as far off as predicting no change. Against internal photoemission, the conduction edges of insulators other than silica lay 0.5 eV too low on silicon, on average, and 0.5 eV too high on germanium. Barriers for holes were 0.7 eV too high on average, and Al₂O₃'s and HfO₂'s on silicon 0.9 to 2.3 eV too high. Nine of the alloy channels weren't compared, SiGe among them. The channel's gap, which the barrier for electrons subtracts, is unchecked, as are the density, the permittivity and the bonds.", "properties": {}}, "caveats": ["By our own rule, a cell is partly crystallised if its cations' strongest Bragg peak is over half a perfect crystal's. Glassy ones have 0.15 to 0.4 of it, and some lie between.", "The hybrid's gaps of these glasses can miss those of real films by about 2 eV either way. Silica's is 9.9 eV against a measured 8.9 (Afanas'ev and Stesmans, 2000)."], "quench_ps": 13.8, "partly_crystallised": false, "density_g_cm3": 2.248, "optical_permittivity_zz": 2.195, "gap_ev": {"r2scan": 5.59, "hse06": 6.703, "dielectric_dependent_pbe0": 9.583, "dielectric_dependent_pbe0_with_vibrations": 9.358}, "cations": {"Be": {"anions_around": 3.111, "median_bond_angstrom": 1.568}, "Si": {"anions_around": 4.0, "median_bond_angstrom": 1.621}}, "largest_force_left_ev_angstrom": 0.055, "structure_from_learned_potential": {"lattice_angstrom": [[12.017, 0.0, 0.0], [0.0, 12.017, 0.0], [0.0, 0.0, 12.017]], "sites_fractional": [["O", 0.6548, 0.4457, 0.4879], ["O", 0.5489, 0.4139, 0.1421], ["O", 0.6968, 0.2067, 0.8376], ["O", 0.2197, 0.9494, 0.9685], ["O", 0.8049, 0.5199, 0.8037], ["O", 0.6606, 0.5818, 0.0652], ["O", 0.0449, 0.6915, 0.2744], ["Si", 0.0043, 0.6728, 0.3989], ["O", 0.7951, 0.9673, 0.1618], ["O", 0.4915, 0.2901, 0.8434], ["O", 0.8436, 0.6807, 0.1298], ["O", 0.3116, 0.1193, 0.0689], ["O", 0.516, 0.2465, 0.6169], ["O", 0.368, 0.0818, 0.5802], ["Si", 0.5499, 0.842, 0.5653], ["O", 0.5158, 0.5883, 0.6117], ["Si", 0.5532, 0.7086, 0.3347], ["Si", 0.4302, 0.0347, 0.4705], ["O", 0.8799, 0.8658, 0.9864], ["Si", 0.9154, 0.5401, 0.8712], ["O", 0.3858, 0.4426, 0.733], ["Si", 0.3789, 0.6773, 0.1659], ["Si", 0.367, 0.3329, 0.8095], ["Si", 0.0572, 0.1117, 0.5297], ["Si", 0.7297, 0.6276, 0.1719], ["O", 0.0934, 0.4606, 0.5925], ["Si", 0.3879, 0.2126, 0.6027], ["O", 0.2641, 0.5413, 0.9966], ["O", 0.6317, 0.2771, 0.3376], ["Be", 0.1645, 0.2119, 0.7088], ["Si", 0.1806, 0.5386, 0.5262], ["Si", 0.769, 0.8939, 0.6881], ["O", 0.0962, 0.3079, 0.7471], ["O", 0.262, 0.2062, 0.2649], ["Si", 0.8724, 0.479, 0.3056], ["O", 0.4383, 0.811, 0.6371], ["Be", 0.6327, 0.2901, 0.6226], ["O", 0.9434, 0.78, 0.4518], ["O", 0.8436, 0.9184, 0.5837], ["O", 0.2114, 0.8157, 0.341], ["Si", 0.7113, 0.3368, 0.4262], ["O", 0.9211, 0.5645, 0.3965], ["Be", 0.1599, 0.7338, 0.2663], ["O", 0.757, 0.5221, 0.2531], ["Si", 0.5414, 0.5193, 0.4963], ["O", 0.4965, 0.8291, 0.8482], ["Be", 0.9382, 0.6635, 0.0553], ["O", 0.1102, 0.6409, 0.4779], ["O", 0.8346, 0.1453, 0.3065], ["O", 0.3059, 0.9206, 0.174], ["Si", 0.9275, 0.8096, 0.8742], ["Si", 0.425, 0.4206, 0.1921], ["O", 0.1586, 0.1463, 0.4491], ["Be", 0.8708, 0.2739, 0.5706], ["Be", 0.239, 0.4009, 0.0075], ["O", 0.4391, 0.9486, 0.0181], ["O", 0.0102, 0.9929, 0.4817], ["O", 0.9327, 0.6745, 0.9164], ["O", 0.3438, 0.3393, 0.1148], ["Si", 0.186, 0.638, 0.0459], ["O", 0.4072, 0.3684, 0.3142], ["O", 0.2834, 0.5847, 0.6023], ["Si", 0.7752, 0.0313, 0.2807], ["Si", 0.0299, 0.4089, 0.6987], ["O", 0.8347, 0.3663, 0.3756], ["O", 0.391, 0.6521, 0.7808], ["O", 0.7755, 0.0517, 0.9618], ["O", 0.1536, 0.0212, 0.2772], ["Si", 0.1481, 0.1515, 0.3149], ["Be", 0.7889, 0.4258, 0.7228], ["O", 0.4804, 0.5073, 0.9539], ["O", 0.5695, 0.7742, 0.4502], ["O", 0.7473, 0.0131, 0.7466], ["O", 0.281, 0.341, 0.9055], ["O", 0.2369, 0.689, 0.1651], ["Si", 0.5408, 0.917, 0.9399], ["O", 0.319, 0.2754, 0.5047], ["O", 0.0579, 0.5982, 0.0768], ["Be", 0.9331, 0.2045, 0.3548], ["O", 0.5347, 0.583, 0.3791], ["Si", 0.2532, 0.9326, 0.2993], ["O", 0.1218, 0.3884, 0.062], ["O", 0.1054, 0.1157, 0.6529], ["Si", 0.7742, 0.938, 0.0347], ["O", 0.2357, 0.4642, 0.4254], ["O", 0.5737, 0.0306, 0.8746], ["O", 0.6567, 0.7134, 0.2488], ["Si", 0.0169, 0.46, 0.0873], ["O", 0.0189, 0.5081, 0.792], ["Si", 0.6222, 0.3184, 0.8425], ["O", 0.437, 0.4394, 0.5075], ["O", 0.4086, 0.6977, 0.0391], ["Si", 0.3434, 0.3834, 0.4315], ["O", 0.6589, 0.3893, 0.9499], ["O", 0.8968, 0.3705, 0.6606], ["Si", 0.3475, 0.2084, 0.1624], ["O", 0.7389, 0.2652, 0.5409], ["O", 0.2759, 0.8369, 0.7915], ["O", 0.4431, 0.7444, 0.2627], ["O", 0.654, 0.8773, 0.0061], ["O", 0.8166, 0.9393, 0.3714], ["O", 0.3492, 0.9723, 0.3859], ["O", 0.0378, 0.2167, 0.2861], ["O", 0.6683, 0.371, 0.7221], ["Si", 0.4, 0.7874, 0.7648], ["Si", 0.9066, 0.9082, 0.4666], ["O", 0.8397, 0.8155, 0.7742], ["Si", 0.5868, 0.476, 0.0256], ["Si", 0.3168, 0.9847, 0.0573], ["O", 0.9585, 0.4463, 0.2069], ["Be", 0.3901, 0.5917, 0.9657], ["O", 0.3125, 0.2377, 0.7182], ["O", 0.5349, 0.9659, 0.5185], ["O", 0.9526, 0.202, 0.5025], ["Si", 0.5611, 0.1654, 0.3024], ["O", 0.9203, 0.4741, 0.9906], ["O", 0.6409, 0.0596, 0.28], ["O", 0.4773, 0.1848, 0.1971], ["O", 0.6553, 0.8328, 0.6491], ["Si", 0.1811, 0.8492, 0.8873], ["Si", 0.6982, 0.0758, 0.8547], ["O", 0.1727, 0.7363, 0.9595], ["O", 0.483, 0.1407, 0.4076], ["Si", 0.3949, 0.5626, 0.6767], ["O", 0.3841, 0.5464, 0.1979], ["O", 0.051, 0.857, 0.8434]]}, "structure_after_r2scan": {"lattice_angstrom": [[11.64, -0.02, -0.093], [-0.02, 12.644, -0.336], [-0.093, -0.336, 11.993]], "sites_fractional": [["O", 0.6589, 0.4403, 0.4892], ["O", 0.5517, 0.4149, 0.1412], ["O", 0.6981, 0.1962, 0.8536], ["O", 0.2156, 0.9528, 0.9545], ["O", 0.7937, 0.5214, 0.795], ["O", 0.6597, 0.5766, 0.067], ["O", 0.0713, 0.6551, 0.2922], ["Si", 0.0122, 0.6658, 0.4099], ["O", 0.8142, 0.972, 0.1634], ["O", 0.4925, 0.2849, 0.8426], ["O", 0.8409, 0.6846, 0.1362], ["O", 0.3055, 0.1168, 0.0666], ["O", 0.5152, 0.2496, 0.6059], ["O", 0.3546, 0.0978, 0.5692], ["Si", 0.5349, 0.8421, 0.5696], ["O", 0.5303, 0.5822, 0.6232], ["Si", 0.5511, 0.6993, 0.345], ["Si", 0.414, 0.0341, 0.4651], ["O", 0.8876, 0.8599, 0.9921], ["Si", 0.9038, 0.5465, 0.8696], ["O", 0.403, 0.4417, 0.735], ["Si", 0.3806, 0.6582, 0.1644], ["Si", 0.3727, 0.3403, 0.8062], ["Si", 0.0612, 0.1116, 0.5314], ["Si", 0.7287, 0.6262, 0.1761], ["O", 0.0948, 0.4617, 0.6016], ["Si", 0.3822, 0.2219, 0.5904], ["O", 0.2534, 0.5586, 0.9707], ["O", 0.6313, 0.2667, 0.3407], ["Be", 0.1671, 0.2239, 0.7111], ["Si", 0.1805, 0.5393, 0.5399], ["Si", 0.7699, 0.899, 0.6872], ["O", 0.0967, 0.3161, 0.7512], ["O", 0.2699, 0.2031, 0.2688], ["Si", 0.8721, 0.4831, 0.3082], ["O", 0.4333, 0.7918, 0.6433], ["Be", 0.6362, 0.2843, 0.6194], ["O", 0.958, 0.7823, 0.4379], ["O", 0.8486, 0.8944, 0.5821], ["O", 0.1745, 0.8381, 0.3132], ["Si", 0.7144, 0.3355, 0.4238], ["O", 0.9185, 0.567, 0.4057], ["Be", 0.1603, 0.7308, 0.2635], ["O", 0.7561, 0.5272, 0.254], ["Si", 0.5483, 0.5172, 0.5025], ["O", 0.5011, 0.8233, 0.8548], ["Be", 0.9283, 0.6735, 0.051], ["O", 0.1074, 0.641, 0.507], ["O", 0.8465, 0.1382, 0.3167], ["O", 0.2973, 0.927, 0.1608], ["Si", 0.921, 0.8053, 0.8724], ["Si", 0.4224, 0.4136, 0.1874], ["O", 0.1604, 0.1368, 0.4448], ["Be", 0.876, 0.2742, 0.5735], ["Be", 0.2169, 0.433, 0.9721], ["O", 0.4405, 0.958, 0.0119], ["O", 0.0112, 0.9937, 0.4931], ["O", 0.92, 0.6774, 0.9104], ["O", 0.3516, 0.3215, 0.1155], ["Si", 0.1813, 0.6487, 0.0386], ["O", 0.4069, 0.3793, 0.3141], ["O", 0.2888, 0.5805, 0.6187], ["Si", 0.7871, 0.0285, 0.2855], ["Si", 0.0312, 0.4122, 0.7048], ["O", 0.8347, 0.3723, 0.368], ["O", 0.4048, 0.6446, 0.7952], ["O", 0.7903, 0.0424, 0.9602], ["O", 0.139, 0.0362, 0.2569], ["Si", 0.1496, 0.1566, 0.3125], ["Be", 0.7864, 0.4207, 0.7234], ["O", 0.4791, 0.4995, 0.9515], ["O", 0.5662, 0.7732, 0.4569], ["O", 0.7652, 0.0199, 0.7406], ["O", 0.2816, 0.3571, 0.8987], ["O", 0.2393, 0.6857, 0.1616], ["Si", 0.5462, 0.9187, 0.9389], ["O", 0.3162, 0.2853, 0.494], ["O", 0.0503, 0.6123, 0.0726], ["Be", 0.9412, 0.2068, 0.3627], ["O", 0.5432, 0.5819, 0.3917], ["Si", 0.2323, 0.944, 0.2798], ["O", 0.1134, 0.4141, 0.0445], ["O", 0.1116, 0.1268, 0.6547], ["Si", 0.7852, 0.9403, 0.0366], ["O", 0.2311, 0.47, 0.4321], ["O", 0.5849, 0.0166, 0.8659], ["O", 0.6529, 0.7066, 0.2564], ["Si", 0.0078, 0.481, 0.0842], ["O", 0.0163, 0.5084, 0.8012], ["Si", 0.6287, 0.3062, 0.8486], ["O", 0.4369, 0.4455, 0.512], ["O", 0.4197, 0.6849, 0.0432], ["Si", 0.3409, 0.3911, 0.4305], ["O", 0.6651, 0.3854, 0.9526], ["O", 0.8976, 0.3713, 0.6623], ["Si", 0.3514, 0.2028, 0.1616], ["O", 0.7441, 0.2683, 0.5355], ["O", 0.274, 0.8146, 0.7962], ["O", 0.4331, 0.7203, 0.2747], ["O", 0.6586, 0.8858, 0.0123], ["O", 0.823, 0.9393, 0.373], ["O", 0.3284, 0.9779, 0.3753], ["O", 0.0444, 0.233, 0.2953], ["O", 0.6764, 0.3496, 0.7291], ["Si", 0.4035, 0.7731, 0.7723], ["Si", 0.9146, 0.9027, 0.4662], ["O", 0.8242, 0.8215, 0.7794], ["Si", 0.5875, 0.4712, 0.026], ["Si", 0.3128, 0.9893, 0.049], ["O", 0.9596, 0.4585, 0.2054], ["Be", 0.3987, 0.5934, 0.9515], ["O", 0.3111, 0.2525, 0.7093], ["O", 0.4985, 0.9535, 0.5244], ["O", 0.9586, 0.2026, 0.5058], ["Si", 0.5656, 0.1544, 0.3043], ["O", 0.9029, 0.4936, 0.9914], ["O", 0.6495, 0.055, 0.2792], ["O", 0.4829, 0.1732, 0.1975], ["O", 0.6443, 0.8543, 0.653], ["Si", 0.1767, 0.845, 0.8868], ["Si", 0.7098, 0.0706, 0.8549], ["O", 0.1641, 0.7534, 0.9744], ["O", 0.4881, 0.1234, 0.4069], ["Si", 0.4074, 0.5563, 0.6863], ["O", 0.3731, 0.5322, 0.1829], ["O", 0.0463, 0.8445, 0.8334]]}, "run_times": ["r²SCAN and HSE06 on the channel's crystal in our DFT code (8 atoms): 46 s on 16 vCPUs (Intel Xeon).", "melt, quench and vibrations of the glass with PET-MAD, 6 runs (126 atoms): 2,245 to 2,468 s each on 4 vCPUs (AMD EPYC).", "r²SCAN relaxation of the glass in our DFT code, 6 runs (126 atoms): 110 to 371 s each on 16 vCPUs (AMD EPYC).", "levels of the glass in our DFT code, once with HSE06 and twice with dielectric-dependent PBE0, 6 runs (126 atoms): 200 to 376 s each on 16 vCPUs (AMD EPYC, Intel Xeon).", "melt and quench of the insulator on the channel with PET-MAD, 10 runs (254 atoms): 1,290 to 2,238 s each on 16 vCPUs (AMD EPYC).", "r²SCAN relaxation of the stack in our DFT code, 10 runs (254 atoms): 212 to 750 s each on 16 vCPUs (AMD EPYC, Intel Xeon)."]}